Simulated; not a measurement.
{"formula": "LaFeAl", "space_group": "C2/m", "property": "orbital make-up of the electronic states", "method": {"name": "r²SCAN, with Löwdin's projections of the states", "program": "our DFT code", "known_error": "In our tests on 61 crystals, our DFT code and VASP agreed within 0.05 eV on a centre and 1 point on a share nine times in ten, but another choice of orbitals often changes a share by 10 to 60% of itself, and typically moves a centre by 0.1 eV, or by 0.3 for an early metal's d and 0.7 for a metal's p."}, "notes": ["Our DFT code projects the states on free atoms' orbitals, made orthogonal by Löwdin's method, and our own script averages over energy, so counts and shares are approximate.", "A shell's centre is the mean energy of the middle 80% of its filled states, over all its element's atoms, and its marks are the means around their 10% and 90% points. Its count includes its share of the bonds, so a formally empty shell has one too.", "Energies are from the Fermi level, and states are counted down to −12 eV, or −17 for La 5d and Al 3p. A shell may have gaps between its marks, so its centre is a mean and needn't be a level. Weight in a distant band can pull a mark far out, and the centre too.", "Densities of states are of both spins, and are converged to about 5%, except beside narrow peaks and in dips. Those at the Fermi level are averaged over about 0.1 eV, so beside a steep edge they take in its tail.", "The rest of the states lies in shells that aren't named, such as most elements' outer s, or in no orbital, as between the atoms. Most metals' empty p shells aren't projected on, so their neighbours' counts and shares take in part of that weight.", "The d shell of La is wide enough to take in part of the neighbours' states, so its weight in the filled states and at the Fermi level can be too high.", "The f shell of La is empty in the free atom, so its count is mixed in from other states, and its weight in the filled states and at the Fermi level depends much on the projection.", "The remaining notes are on the crystal's structure and ground state.", "r²SCAN puts the magnetic metals Cr, Fe and Co too low in energy beside many of their compounds, so one that has been made can seem unstable, most of all where that element is among its competing phases.", "r²SCAN can give a metal moments that are too large, or that the real one lacks, and can choose the wrong order."], "caution": "The crystal's structure or ground state is in some doubt; see the notes after the results.", "values": {"filled_shells": {"La 5d": {"electrons_per_atom": 2.4, "centre_eV": -2.02, "lower_mark_eV": -5.0, "upper_mark_eV": -0.5}, "La 4f": {"electrons_per_atom": 0.2, "centre_eV": -1.37, "lower_mark_eV": -3.4, "upper_mark_eV": -0.3}, "Fe 3d": {"electrons_per_atom": 6.8, "centre_eV": -2.28, "lower_mark_eV": -3.7, "upper_mark_eV": -0.8}, "Al 3p": {"electrons_per_atom": 2.2, "centre_eV": -2.05, "lower_mark_eV": -4.6, "upper_mark_eV": -0.5}}, "states_at_the_fermi_level_per_eV_per_atom": 0.4, "mean_states_per_eV_per_atom_in_ranges_from_the_fermi_level": {"−1.5 to 0 eV": 0.91, "−0.3 to 0 eV": 0.47, "0 to 0.3 eV": 0.45, "0 to 1.5 eV": 0.83}, "shares_at_the_fermi_level_percent": {"La 5d": 36, "Fe 3d": 28, "Al 3p": 21, "La 4f": 4, "the rest": 11}, "states_at_the_fermi_level_per_eV_per_atom_of_its_element": {"La 5d": 0.43, "La 4f": 0.052, "Fe 3d": 0.33, "Al 3p": 0.25}}, "structure": {"cell": {"a": 12.564, "b": 4.276, "c": 5.181, "beta": 109.6}, "sites": [["La", "4i", 0.12, 0, 0.3234], ["Fe", "4i", 0.2083, 0, 0.8972], ["Al", "4i", 0.4119, 0, 0.2024]], "relaxed_in": "r²SCAN", "starting_structure": "a calculated one from the Alexandria database"}, "ground_state": {"method": "r²SCAN", "program": "our DFT code", "energy_above_hull_meV_per_atom": 139, "magnetic_order": "antiferromagnetic", "kind_of_order_is_decided_in_this_method": false}, "notes_on_the_results": {"notes": ["Within 1.5 eV of the Fermi level the density of states, per eV and atom and averaged over about 0.1 eV, is highest (1.55) at −1.05 eV. It stays above half of that from −1.28 to −0.43 eV. Within 1.5 eV of the Fermi level it is lowest (0.37) at +0.05 eV.", "The remaining notes are on the crystal's structure and ground state.", "The magnetic order is undecided, since the lowest states are too close to rank with confidence."]}, "run_times": {"this_property": ["Our DFT code, r²SCAN single point with density of states (12 atoms, 168 k-points, 1,170-point k-mesh for the density of states, spin-polarised): 51 s on 16 vCPUs (AMD EPYC)."]}}